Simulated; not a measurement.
{"formula": "Cs2NaErF6", "space_group": "Fm-3m", "property": "band gap", "method": {"name": "HSE06, without phonons or spin–orbit coupling", "program": "our DFT code"}, "notes": ["Real 4f levels can lie within the gap, and absorb light below it.", "The remaining notes are on the crystal's structure and ground state.", "Er is calculated as trivalent, with its 4f electrons held in the core, so their moment and levels are left out. Its PAW file is pslibrary's, regenerated with an added f projector that was set by agreement with VASP."], "structure": {"cell": {"a": 8.986}, "sites": [["Cs", "8c", 0.25, 0.25, 0.25], ["Na", "4a", 0, 0, 0], ["Er", "4b", 0.5, 0.5, 0.5], ["F", "24e", 0.2608, 0, 0]], "relaxed_in": "r²SCAN", "starting_structure": "a calculated one from the Materials Project"}, "values": {"band_gap_eV": 9.3, "gap_type": "direct", "valence_top_at": "Γ", "conduction_bottom_at": "Γ", "least_direct_gap_eV": 9.3}, "ground_state": {"method": "r²SCAN", "program": "our DFT code", "energy_above_hull_meV_per_atom": 0, "band_gap_eV": 8.1, "magnetic_order_without_4f_moments": "none"}, "notes_on_the_results": {"on_the_method": {"known_error": "In our tests on 19 halides to which it gave over 6 eV, HSE06 was 2 eV narrower than the measured gap on average."}}, "run_times": {"this_property": ["Our DFT code, HSE06 single point with band energies (10 atoms, 3×3×3 k-mesh, bands at 3 k-points): 16 s on 16 vCPUs (AMD EPYC)."]}}